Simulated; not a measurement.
{"series": "H (between the sites) paired with another guest in Ru", "what_changes": "the other guest", "about": "These values are gathered from the members' own records, and the series may have further members that aren't given here. A pair of members is compared in the methods that have both. The methods disagree on it if two put it in opposite orders, each by more than any stated margin, and it's otherwise too close to tell if one is within that margin. Signs are counted likewise. A percentage is null where the mean size is within the margin. Agreement between methods doesn't show that they're right.", "quantities": [{"quantity": "the greatest binding energy among the forms calculated, positive where the two attract, in eV", "methods_and_checks": ["Plane-wave PAW DFT in VASP 6.6.1, at 0 K and with no zero-point energy, in one periodic supercell of the ideal crystal. The learned potential PET-MAD proposed starts, and r²SCAN relaxed them. PBEsol and RPBE are single points on those structures, scaled to each one's own volume, and might themselves prefer others. All three share r²SCAN's corrections for a denser k-mesh and for elastic images. Against five measured pairs of substitutional metals in Cu and Ag, r²SCAN's mean error is 0.03 eV (29%), and it missed our mark on their differences, so close members may be out of order. It binds six measured pairs with interstitial guests in Nb and Ta 8 to 80% too weakly, which met our mark for two interstitials, and missed it for an interstitial with a substitutional guest. Compounds haven't been checked. In three tests in Al and Cu, a larger cell moved r²SCAN's values by 0.001 to 0.08 eV (2 to 60%)."], "members": [{"member": "Al (in place of Ru)", "note": "r²SCAN's are 3.28 Å apart.", "r²SCAN": 0.063, "PBEsol": 0.06, "RPBE": 0.057}, {"member": "B (between the sites)", "note": "r²SCAN's are 4.26 Å apart.", "r²SCAN": 0.021, "PBEsol": 0.02, "RPBE": 0.021}, {"member": "C (between the sites)", "note": "r²SCAN's are 4.26 Å apart.", "r²SCAN": 0.013, "PBEsol": 0.012, "RPBE": 0.015}, {"member": "Cl (off-centre in a vacancy of Ru)", "note": "r²SCAN's are 2.37 Å apart. Its own record lists doubts.", "r²SCAN": 0.326, "PBEsol": 0.303, "RPBE": 0.287}, {"member": "Cu (in place of Ru)", "note": "r²SCAN's are 1.89 Å apart.", "r²SCAN": 0.063, "PBEsol": 0.058, "RPBE": 0.05}, {"member": "F (off-centre in a vacancy of Ru)", "note": "r²SCAN's are 2.23 Å apart. Its own record lists doubts.", "r²SCAN": 0.48, "PBEsol": 0.465, "RPBE": 0.417}, {"member": "H (between the sites)", "note": "r²SCAN's are 4.25 Å apart.", "r²SCAN": 0.006, "PBEsol": 0.005, "RPBE": 0.006}, {"member": "Mn (in place of Ru)", "note": "r²SCAN's are 1.91 Å apart. Its own record lists doubts.", "r²SCAN": 0.094, "PBEsol": 0.113, "RPBE": 0.092}, {"member": "Mo (in place of Ru)", "note": "r²SCAN's are 1.99 Å apart.", "r²SCAN": 0.046, "PBEsol": 0.044, "RPBE": 0.041}, {"member": "N (between the sites)", "note": "r²SCAN's are 4.26 Å apart.", "r²SCAN": 0.009, "PBEsol": 0.008, "RPBE": 0.012}, {"member": "O (between the sites)", "note": "r²SCAN's are 4.14 Å apart.", "r²SCAN": -0.004, "PBEsol": -0.004, "RPBE": -0.002}, {"member": "S (in place of Ru)", "note": "r²SCAN's are 2.42 Å apart.", "r²SCAN": 0.255, "PBEsol": 0.217, "RPBE": 0.249}, {"member": "Si (in place of Ru)", "note": "r²SCAN's are 3.30 Å apart.", "r²SCAN": 0.042, "PBEsol": 0.039, "RPBE": 0.037}, {"member": "Ti (in place of Ru)", "note": "r²SCAN's are 1.98 Å apart.", "r²SCAN": 0.171, "PBEsol": 0.167, "RPBE": 0.152}, {"member": "W (in place of Ru)", "note": "r²SCAN's are 3.32 Å apart.", "r²SCAN": 0.022, "PBEsol": 0.022, "RPBE": 0.02}], "agreement": {"margin": 0.02, "all methods": {"on_each_member's_sign": {"agree": 9, "disagree": 0, "too_close_to_tell": 6}, "on_each_pair's_order": {"agree": 83, "disagree": 0, "too_close_to_tell": 22}}, "PBEsol against r²SCAN": {"on_each_member's_sign": {"agree": 10, "disagree": 0, "too_close_to_tell": 5}, "on_each_pair's_order": {"agree": 85, "disagree": 0, "too_close_to_tell": 20}, "mean_difference": -0.0052, "mean_absolute_difference_as_percent_of_the_mean_size": 7.2, "mean_absolute_difference_in_changes_between_members_as_percent_of_their_mean_size": 8.6}, "RPBE against r²SCAN": {"on_each_member's_sign": {"agree": 10, "disagree": 0, "too_close_to_tell": 5}, "on_each_pair's_order": {"agree": 83, "disagree": 0, "too_close_to_tell": 22}, "mean_difference": -0.0102, "mean_absolute_difference_as_percent_of_the_mean_size": 10.3, "mean_absolute_difference_in_changes_between_members_as_percent_of_their_mean_size": 11.9}}}, {"quantity": "the binding energy of the closest form calculated (r²SCAN's lowest of any within 0.15 Å of the least distance), positive where the two attract, in eV", "methods_and_checks": ["Plane-wave PAW DFT in VASP 6.6.1, at 0 K and with no zero-point energy, in one periodic supercell of the ideal crystal. The learned potential PET-MAD proposed starts, and r²SCAN relaxed them. PBEsol and RPBE are single points on those structures, scaled to each one's own volume, and might themselves prefer others. All three share r²SCAN's corrections for a denser k-mesh and for elastic images. Against five measured pairs of substitutional metals in Cu and Ag, r²SCAN's mean error is 0.03 eV (29%), and it missed our mark on their differences, so close members may be out of order. It binds six measured pairs with interstitial guests in Nb and Ta 8 to 80% too weakly, which met our mark for two interstitials, and missed it for an interstitial with a substitutional guest. Compounds haven't been checked. In three tests in Al and Cu, a larger cell moved r²SCAN's values by 0.001 to 0.08 eV (2 to 60%)."], "members": [{"member": "Al (in place of Ru)", "note": "r²SCAN's are 2.02 Å apart.", "r²SCAN": -0.053, "PBEsol": -0.051, "RPBE": -0.057}, {"member": "B (between the sites)", "note": "r²SCAN's are 2.33 Å apart.", "r²SCAN": -0.083, "PBEsol": -0.074, "RPBE": -0.073}, {"member": "C (between the sites)", "note": "r²SCAN's are 2.39 Å apart.", "r²SCAN": -0.122, "PBEsol": -0.123, "RPBE": -0.112}, {"member": "Cl (off-centre in a vacancy of Ru)", "note": "r²SCAN's are 2.13 Å apart. Its own record lists doubts.", "r²SCAN": 0.247, "PBEsol": 0.179, "RPBE": 0.205}, {"member": "Cu (in place of Ru)", "note": "r²SCAN's are 1.89 Å apart.", "r²SCAN": 0.063, "PBEsol": 0.058, "RPBE": 0.05}, {"member": "F (off-centre in a vacancy of Ru)", "note": "r²SCAN's are 2.05 Å apart. Its own record lists doubts.", "r²SCAN": 0.468, "PBEsol": 0.433, "RPBE": 0.402}, {"member": "H (between the sites)", "note": "r²SCAN's are 2.25 Å apart.", "r²SCAN": -0.033, "PBEsol": -0.03, "RPBE": -0.03}, {"member": "Mn (in place of Ru)", "note": "r²SCAN's are 1.91 Å apart. Its own record lists doubts.", "r²SCAN": 0.094, "PBEsol": 0.113, "RPBE": 0.092}, {"member": "Mo (in place of Ru)", "note": "r²SCAN's are 1.99 Å apart.", "r²SCAN": 0.046, "PBEsol": 0.044, "RPBE": 0.041}, {"member": "N (between the sites)", "note": "r²SCAN's are 2.42 Å apart.", "r²SCAN": -0.117, "PBEsol": -0.126, "RPBE": -0.109}, {"member": "O (between the sites)", "note": "r²SCAN's are 2.05 Å apart.", "r²SCAN": -0.186, "PBEsol": -0.213, "RPBE": -0.176}, {"member": "S (in place of Ru)", "note": "r²SCAN's are 2.17 Å apart.", "r²SCAN": 0.061, "PBEsol": -0.015, "RPBE": 0.066}, {"member": "Si (in place of Ru)", "note": "r²SCAN's are 2.14 Å apart.", "r²SCAN": -0.243, "PBEsol": -0.225, "RPBE": -0.219}, {"member": "Ti (in place of Ru)", "note": "r²SCAN's are 1.98 Å apart.", "r²SCAN": 0.171, "PBEsol": 0.167, "RPBE": 0.152}, {"member": "W (in place of Ru)", "note": "r²SCAN's are 2.00 Å apart.", "r²SCAN": -0.016, "PBEsol": -0.017, "RPBE": -0.02}], "agreement": {"margin": 0.02, "all methods": {"on_each_member's_sign": {"agree": 13, "disagree": 0, "too_close_to_tell": 2}, "on_each_pair's_order": {"agree": 94, "disagree": 1, "too_close_to_tell": 10}}, "PBEsol against r²SCAN": {"on_each_member's_sign": {"agree": 13, "disagree": 0, "too_close_to_tell": 2}, "on_each_pair's_order": {"agree": 95, "disagree": 0, "too_close_to_tell": 10}, "mean_difference": -0.0118, "mean_absolute_difference_as_percent_of_the_mean_size": 13.9, "mean_absolute_difference_in_changes_between_members_as_percent_of_their_mean_size": 14.7}, "RPBE against r²SCAN": {"on_each_member's_sign": {"agree": 14, "disagree": 0, "too_close_to_tell": 1}, "on_each_pair's_order": {"agree": 98, "disagree": 0, "too_close_to_tell": 7}, "mean_difference": -0.00567, "mean_absolute_difference_as_percent_of_the_mean_size": 11.2, "mean_absolute_difference_in_changes_between_members_as_percent_of_their_mean_size": 11.7}}}]}